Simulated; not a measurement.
{"material": "amorphous SiO₂/largely crystalline HfO₂ with an oxide layer of 75% V and 25% Sn", "family": "dipole layers between amorphous silica and largely crystalline hafnia", "design": {"dopant": "Sn", "codopant": "V", "share": 75}, "added_cations_1e14_per_cm2": {"Sn": 1.81, "V": 5.44}, "method": "Learned potentials made this structure. NEP89 quenched the two films, and PET-MAD relaxed them, and then, with every mass set to 25 u, melted the middle of the stack at 5000 K, held it at 3200 K for 4.5 ps, cooled it to 1400 K in 9 ps and then to 100 K, and relaxed it. r²SCAN at 500 eV (PAW, Γ point, dipole correction) then relaxed it for up to 12 steps, towards 0.12 eV/Å. Atoms tagged 0 stayed where the potentials put them, and those tagged 2 moved as one body. The undoped stacks' and crystalline oxides' values were calculated beforehand in the DFT code, with the same PAW files. A threshold shift is the vacuum step of a blank, which is the same stack with a layer of HfO₂, less this stack's.", "check_against_measurements": "This method missed its check: for six elements, differences between mean shifts were 0.32 V off, where 0.25 was allowed and predicting no change gives 0.44. That supports a large change's direction, and not its size. The other quantities are unchecked. No measured shift was compared for Sn. No measured shift was compared for V.", "limits": "There is no silicon channel, gate metal or fixed charge, and the layer was put at the interface by hand. The potentials have no explicit long-range electrostatics. PET-MAD's energies favour large dipoles more than r²SCAN's do, so it probably exaggerates differences between layers. The slab's free faces can set its gap. The melt's height is fixed by an assumed volume for each oxide, which the added thickness mostly repeats.", "note": "This is one small glass. Its step scatters from glass to glass by 0.6 to 1.2 V, depending on the layer, so only the mean of many is a prediction. A state's shares are as the DFT code divides it among the atoms, and another division would give other shares.", "zero_of_the_shifts": "The blank only adds HfO₂ to HfO₂, which should shift nothing, yet its vacuum step lies 0.26 ± 0.05 V from that of the stack with no layer, for an unknown cause. So the zero of these shifts is unsure by about that much, and those from the blank were mostly more negative than the measured ones. This layer's mean shift is negative from the blank and positive from the stack with no layer, so the calculation doesn't show which way it moves a threshold.", "threshold_shift_of_all_cells_V": {"mean": -0.144, "standard_error": 0.078, "cells": 119, "mean_from_the_stack_with_no_layer": 0.134}, "r2SCAN": {"vacuum_step_hafnia_less_silica_eV": -1.514, "slab_gap_eV": 2.241, "highest_filled_state_shares": {"Si": 0.0, "O": 0.95, "Hf": 0.05, "V": 0.0, "Sn": 0.0}, "lowest_empty_state_shares": {"Si": 0.0, "O": 0.26, "Hf": 0.02, "V": 0.71, "Sn": 0.01}, "threshold_shift_V": 0.892, "largest_force_left_eV_per_angstrom": 0.525, "dopants": {"Sn": {"effective_coordination_number": 5.53, "oxygen_bond_angstrom": 2.053, "share_of_its_oxygens_on_Si": 0.42, "share_of_its_oxygens_on_Hf": 0.67}, "V": {"effective_coordination_number": 3.72, "oxygen_bond_angstrom": 1.717, "share_of_its_oxygens_on_Si": 0.3, "share_of_its_oxygens_on_Hf": 0.57}}, "Si_O_Si_bridges": 38, "oxygens_on_one_Si": 20, "O_O_bonds": 0}, "structure_from_the_learned_potentials": {"cell_angstrom": [10.5, 10.5, 30.0], "elements": "Si O O Si Si O O O O Si O O O Si O Si O Si O O O O Si O Si Si Si Si O O Si O O O Si Si Si Si O O O O Si O O O Si O O O O O O O O Si O O O O O O O O O Si O Si O Si O Si O O O Hf O O Hf O Hf Hf Hf O O Hf Hf O Hf O O O Hf O Hf O O O O O Hf Hf O O Hf O Hf O O O O O O Hf Hf O O Hf O O O O O Hf O Hf O O O Hf O Hf O O O Hf Hf O O Hf O O O O O O O V O O O O Sn O O O O V O O O V V O O V O Sn O O V", "tags": "011110101110101011011100011100110011010010000101001111111101111000100001212211212121211222211211112122212211112111122122121122222212211212112121111111111111111111111111111", "positions_angstrom": [[6.169, 8.598, 8.526], [3.872, 0.368, 13.96], [10.053, 3.248, 9.609], [8.422, 0.719, 11.591], [2.071, 6.508, 16.613], [3.147, 6.063, 6.767], [1.658, 4.695, 10.712], [7.966, 6.501, 6.023], [5.398, 8.143, 9.854], [6.441, 9.364, 15.477], [5.977, 5.817, 17.577], [3.481, 0.656, 8.186], [0.881, 6.914, 15.484], [1.668, 5.991, 7.457], [5.309, 8.879, 14.449], [1.436, 3.488, 6.158], [7.818, 4.456, 13.226], [3.005, 1.646, 13.531], [7.749, 8.847, 8.717], [0.124, 9.9, 15.369], [5.01, 1.461, 10.181], [2.745, 8.77, 10.007], [9.06, 3.06, 6.503], [9.16, 4.525, 7.148], [2.323, 1.757, 8.374], [0.228, 3.97, 10.887], [2.994, 5.185, 11.519], [1.381, 7.865, 9.94], [2.502, 4.258, 5.144], [5.231, 5.897, 5.367], [8.993, 7.975, 9.351], [9.677, 5.061, 11.474], [0.892, 1.212, 8.896], [1.892, 6.64, 8.936], [4.053, 8.099, 10.733], [0.112, 1.74, 13.136], [6.396, 6.218, 6.51], [3.991, 9.29, 13.595], [6.425, 4.864, 7.448], [9.197, 1.808, 7.537], [7.037, 6.751, 12.648], [5.918, 7.503, 7.366], [6.14, 3.351, 6.871], [2.119, 2.193, 6.822], [5.834, 2.175, 7.94], [2.913, 2.798, 9.446], [3.899, 4.96, 5.794], [4.367, 8.968, 12.058], [10.445, 3.09, 5.563], [4.702, 3.563, 6.122], [9.912, 7.716, 13.593], [3.109, 1.736, 11.927], [1.046, 7.397, 11.438], [9.806, 0.488, 12.463], [3.734, 6.537, 11.018], [3.868, 2.508, 10.732], [4.128, 4.002, 11.347], [8.855, 0.966, 10.045], [7.493, 2.953, 5.988], [6.166, 8.406, 16.798], [8.6, 7.403, 10.841], [0.006, 8.635, 9.427], [1.455, 1.33, 13.89], [9.209, 6.753, 8.354], [0.376, 6.528, 6.536], [5.028, 0.92, 8.605], [7.566, 9.878, 11.707], [9.854, 1.72, 9.019], [5.696, 10.062, 8.105], [9.309, 6.097, 6.906], [1.32, 4.409, 7.517], [10.288, 0.133, 16.768], [7.358, 10.033, 23.038], [9.371, 9.336, 17.351], [2.104, 2.297, 24.804], [5.608, 3.669, 23.328], [7.277, 0.15, 18.694], [2.156, 0.757, 20.269], [3.86, 6.252, 24.431], [0.254, 8.476, 19.324], [2.107, 3.667, 23.33], [7.384, 1.739, 17.212], [9.107, 8.919, 23.331], [3.548, 2.896, 18.984], [5.61, 5.107, 24.854], [8.96, 9.565, 19.394], [7.346, 6.944, 20.915], [7.356, 7.507, 22.847], [0.36, 6.254, 24.431], [0.355, 7.506, 22.846], [9.107, 7.548, 24.804], [5.815, 8.615, 21.151], [8.164, 8.299, 12.686], [5.609, 10.357, 24.854], [0.495, 1.945, 20.716], [0.063, 5.405, 19.331], [8.93, 8.593, 21.168], [1.782, 5.051, 17.34], [2.104, 7.547, 24.806], [9.443, 3.401, 21.063], [2.107, 8.918, 23.332], [7.359, 6.254, 24.43], [3.852, 7.506, 22.848], [3.552, 0.318, 18.144], [0.358, 1.004, 24.428], [0.357, 10.032, 23.04], [2.151, 9.298, 19.051], [5.316, 3.413, 21.064], [9.114, 6.048, 21.218], [8.43, 6.789, 16.639], [0.354, 2.255, 22.844], [1.109, 4.121, 14.935], [6.494, 0.347, 16.024], [9.695, 8.147, 15.62], [3.808, 7.042, 20.738], [9.107, 10.357, 24.854], [3.851, 2.255, 22.845], [5.55, 4.416, 19.331], [0.359, 4.783, 23.041], [2.108, 10.356, 24.855], [8.806, 3.376, 18.5], [5.605, 2.299, 24.8], [2.004, 6.035, 20.827], [3.853, 2.008, 20.829], [2.11, 5.106, 24.856], [3.858, 1.005, 24.429], [9.105, 2.299, 24.8], [3.858, 4.782, 23.041], [5.605, 7.548, 24.802], [9.108, 3.669, 23.328], [6.16, 2.951, 18.139], [7.358, 1.005, 24.427], [3.857, 10.031, 23.041], [1.091, 0.263, 17.764], [7.175, 2.777, 15.303], [5.607, 8.919, 23.33], [5.623, 9.658, 19.445], [7.353, 2.258, 22.844], [1.033, 2.746, 18.89], [0.278, 7.096, 20.8], [9.109, 5.107, 24.854], [3.804, 5.481, 19.246], [7.358, 4.784, 23.038], [2.114, 3.361, 21.188], [5.113, 0.592, 20.544], [7.857, 8.859, 14.751], [2.555, 2.488, 16.61], [9.087, 4.442, 19.697], [9.7, 0.646, 20.146], [7.072, 4.866, 10.574], [9.563, 2.44, 14.178], [4.021, 8.415, 19.241], [1.386, 7.128, 13.371], [7.341, 7.97, 19.09], [7.469, 5.229, 19.585], [2.174, 7.782, 17.568], [5.555, 6.05, 20.926], [7.015, 7.073, 17.52], [3.466, 3.026, 14.294], [2.468, 5.492, 13.038], [3.203, 5.791, 15.609], [2.482, 1.694, 18.066], [7.932, 2.902, 13.826], [2.158, 8.557, 21.065], [9.34, 1.399, 16.808], [7.965, 5.546, 11.657], [2.638, 8.513, 13.975], [1.999, 4.548, 19.333], [0.438, 2.809, 11.993], [7.584, 1.88, 12.398], [2.577, 4.078, 15.466]]}, "structure_after_r2SCAN": {"cell_angstrom": [10.5, 10.5, 30.0], "elements": "Si O O Si Si O O O O Si O O O Si O Si O Si O O O O Si O Si Si Si Si O O Si O O O Si Si Si Si O O O O Si O O O Si O O O O O O O O Si O O O O O O O O O Si O Si O Si O Si O O O Hf O O Hf O Hf Hf Hf O O Hf Hf O Hf O O O Hf O Hf O O O O O Hf Hf O O Hf O Hf O O O O O O Hf Hf O O Hf O O O O O Hf O Hf O O O Hf O Hf O O O Hf Hf O O Hf O O O O O O O V O O O O Sn O O O O V O O O V V O O V O Sn O O V", "tags": "011110101110101011011100011100110011010010000101001111111101111000100001212211212121211222211211112122212211112111122122121122222212211212112121111111111111111111111111111", "positions_angstrom": [[6.169, 8.598, 8.526], [3.995, 0.022, 13.949], [10.012, 3.214, 9.684], [8.507, 0.518, 11.606], [2.011, 5.884, 16.607], [3.147, 6.063, 6.767], [1.582, 4.634, 10.756], [7.966, 6.501, 6.023], [5.438, 8.096, 9.859], [6.42, 8.698, 15.527], [6.013, 5.034, 17.636], [3.481, 0.656, 8.186], [0.871, 6.35, 15.455], [1.668, 5.991, 7.457], [5.256, 8.372, 14.486], [1.436, 3.488, 6.158], [7.804, 4.107, 13.729], [3.123, 1.294, 13.528], [7.749, 8.847, 8.717], [0.11, 9.226, 15.394], [5.048, 1.419, 10.179], [2.824, 8.732, 9.966], [9.06, 3.06, 6.503], [9.16, 4.525, 7.148], [2.323, 1.757, 8.374], [0.194, 3.854, 11.002], [2.985, 5.083, 11.487], [1.416, 7.893, 9.906], [2.502, 4.258, 5.144], [5.231, 5.897, 5.367], [9.067, 8.037, 9.285], [9.602, 4.862, 11.699], [0.892, 1.212, 8.896], [1.892, 6.64, 8.936], [4.069, 7.953, 10.688], [0.224, 1.482, 13.131], [6.396, 6.218, 6.51], [3.998, 8.931, 13.646], [6.425, 4.864, 7.448], [9.197, 1.808, 7.537], [7.089, 6.408, 12.468], [5.918, 7.503, 7.366], [6.14, 3.351, 6.871], [2.119, 2.193, 6.822], [5.834, 2.175, 7.94], [2.906, 2.746, 9.498], [3.899, 4.96, 5.794], [4.347, 8.652, 12.106], [10.445, 3.09, 5.563], [4.702, 3.563, 6.122], [9.889, 7.291, 13.554], [3.206, 1.531, 11.941], [1.117, 7.455, 11.424], [9.934, 0.265, 12.389], [3.741, 6.376, 10.871], [3.877, 2.401, 10.766], [4.091, 3.879, 11.402], [8.885, 0.893, 10.062], [7.493, 2.953, 5.988], [6.13, 7.64, 16.777], [8.818, 7.549, 10.787], [0.096, 8.679, 9.296], [1.561, 0.968, 13.83], [9.209, 6.753, 8.354], [0.376, 6.528, 6.536], [5.028, 0.92, 8.605], [7.602, 9.724, 11.832], [9.854, 1.72, 9.019], [5.696, 10.062, 8.105], [9.309, 6.097, 6.906], [1.32, 4.409, 7.517], [10.28, -0.592, 16.811], [7.337, 9.115, 23.083], [9.39, 8.589, 17.389], [2.084, 1.379, 24.849], [5.588, 2.751, 23.373], [7.285, -0.661, 18.807], [2.132, -0.081, 20.313], [3.839, 5.334, 24.476], [0.251, 7.651, 19.374], [2.087, 2.749, 23.376], [7.39, 0.953, 17.382], [9.086, 8.001, 23.376], [3.5, 2.138, 19.029], [5.59, 4.189, 24.9], [8.965, 8.722, 19.444], [7.322, 6.076, 20.945], [7.336, 6.589, 22.892], [0.339, 5.336, 24.476], [0.334, 6.588, 22.892], [9.087, 6.63, 24.849], [5.842, 7.764, 21.186], [8.223, 8.005, 12.572], [5.589, 9.439, 24.899], [0.488, 1.123, 20.757], [0.004, 4.574, 19.356], [8.913, 7.702, 21.197], [1.711, 4.409, 17.332], [2.084, 6.629, 24.851], [9.423, 2.534, 21.115], [2.086, 8.0, 23.377], [7.339, 5.336, 24.475], [3.832, 6.588, 22.893], [3.527, -0.404, 18.129], [0.337, 0.086, 24.474], [0.337, 9.114, 23.086], [2.121, 8.543, 19.122], [5.285, 2.566, 21.096], [9.093, 5.166, 21.261], [8.415, 6.058, 16.599], [0.333, 1.338, 22.89], [1.242, 3.592, 14.851], [6.46, -0.364, 16.184], [9.624, 7.485, 15.61], [3.755, 6.215, 20.764], [9.087, 9.439, 24.899], [3.831, 1.338, 22.89], [5.485, 3.608, 19.384], [0.339, 3.865, 23.086], [2.088, 9.438, 24.9], [8.746, 2.522, 18.579], [5.584, 1.381, 24.845], [1.965, 5.176, 20.838], [3.814, 1.192, 20.861], [2.09, 4.188, 24.901], [3.838, 0.087, 24.474], [9.084, 1.381, 24.845], [3.838, 3.864, 23.086], [5.585, 6.63, 24.847], [9.088, 2.752, 23.374], [6.097, 2.154, 18.206], [7.338, 0.087, 24.472], [3.836, 9.114, 23.086], [1.076, -0.472, 17.813], [7.253, 2.051, 15.466], [5.587, 8.002, 23.375], [5.622, 8.831, 19.525], [7.333, 1.34, 22.889], [1.008, 1.962, 18.921], [0.242, 6.243, 20.837], [9.088, 4.189, 24.899], [3.758, 4.711, 19.234], [7.338, 3.866, 23.084], [2.091, 2.492, 21.249], [5.044, -0.264, 20.606], [7.824, 8.258, 14.771], [2.544, 1.812, 16.626], [9.051, 3.596, 19.771], [9.721, -0.217, 20.209], [7.039, 4.087, 11.051], [9.692, 2.038, 14.288], [3.984, 7.652, 19.315], [1.37, 6.955, 13.328], [7.352, 7.111, 19.089], [7.427, 4.34, 19.684], [2.151, 7.119, 17.594], [5.504, 5.224, 20.957], [7.001, 6.318, 17.491], [3.619, 2.589, 14.392], [2.523, 5.407, 13.01], [3.226, 5.194, 15.7], [2.46, 0.938, 18.039], [8.033, 2.447, 14.075], [2.12, 7.692, 21.128], [9.322, 0.658, 16.858], [7.872, 4.913, 12.096], [2.6, 8.269, 14.066], [1.957, 3.76, 19.297], [0.478, 2.652, 12.061], [7.741, 1.673, 12.516], [2.624, 3.499, 15.565]]}, "run_times": ["melt and quench of 2 cells with the learned potential PET-MAD, 64 runs (171 atoms): 2,137 to 6,844 s each on 4 vCPUs (AMD EPYC, Intel Xeon).", "r²SCAN relaxation, 128 runs (171 atoms): 112 to 1,856 s each on 16 vCPUs (AMD EPYC, Intel Xeon).", "HSE06 single point, 4 runs (171 atoms): 634 to 1,281 s each on 16 vCPUs (AMD EPYC, Intel Xeon)."]}